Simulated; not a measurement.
{"formula": "Ba2ErCu4O8", "space_group": "Cmmm", "property": "magnetic ground state among collinear orders", "method": {"name": "r²SCAN", "program": "our DFT code", "known_error": "On oxides and halides that come out as metals without a U in our tests, it told rightly whether a magnet has a net moment or is an antiferromagnet in 25 of 44, and gave moments to 32 of 38 that have no magnetic order. Its competing phases and elements may have used one too. Put on one zero, their energies agreed within 0.13 meV per atom in nine of ten, but about one magnetic run in fifty ended in another state."}, "notes": ["The moments are spins alone, and a site's is that within a sphere whose radius is about 0.4 of its atom's shortest bond.", "A label such as Cu2 counts that element's sites, in the structure's order.", "Er is calculated as trivalent, with its 4f electrons held in the core, so their moment and levels are left out. Its PAW file is pslibrary's, regenerated with an added f projector that was set by agreement with VASP.", "Without a U, r²SCAN can turn an insulating oxide or halide with moments into a metal.", "r²SCAN can give a metal moments that are too large, or that the real one lacks, and can choose the wrong order."], "caution": "Some of these results are doubtful; see the notes after them.", "structure": {"cell": {"a": 3.845, "b": 27.068, "c": 3.841}, "sites": [["Ba", "4i", 0, 0.1348, 0], ["Er", "2a", 0, 0, 0], ["Cu", "4j", 0, 0.2873, 0.5], ["Cu", "4j", 0, 0.44, 0.5], ["O", "4i", 0, 0.4483, 0], ["O", "4j", 0, 0.0515, 0.5], ["O", "4j", 0, 0.2181, 0.5], ["O", "4j", 0, 0.3545, 0.5]], "relaxed_in": "r²SCAN", "starting_structure": "a calculated one from the Materials Project"}, "values": {"magnetic_order_without_4f_moments": "antiferromagnetic", "kind_of_order_is_decided_in_this_method": true, "net_moment_without_4f_moments_μB_per_formula_unit": 0.0, "site_moments_without_4f_moments_μB": {"Cu2": [0.47, -0.47]}, "list_of_orders": [{"order": "the ground state's order (spins opposed in all of the Cu2–Cu2 pairs at 3.84 Å)", "energy_meV_per_magnetic_atom": -37}, {"order": "parallel spins (0.2 μB on Cu)", "energy_meV_per_magnetic_atom": 0}]}, "ground_state": {"method": "r²SCAN", "program": "our DFT code", "energy_above_hull_meV_per_atom": 0}, "notes_on_the_results": {"notes": ["By their coarse meshes of k-points, the list's energies can be several meV off.", "Spins are parallel out to 3.25 Å, and opposed in all of the Cu2–Cu2 pairs at 3.84 Å and in all at 5.03 Å. The spins form alternating (111) layers, 2.7 Å apart. The pairs that O bridges at over 140° are Cu–O–Cu at 3.84 Å (166 to 167°), all opposed.", "This is the lowest state found from ten collinear starts. The list's distances and energies, per magnetic atom, are from rougher runs with fewer k-points, on the structure relaxed from parallel spins. With the two compared states relaxed and with the full k-points, this state lies 39 meV per magnetic atom below parallel spins. The atoms that count as magnetic here are half of the Cu."]}}